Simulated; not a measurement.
{"formula": "Ca2Ag5Al5", "space_group": "Pmmm", "property": "relaxed structure and formation energy", "method": {"name": "r²SCAN", "program": "dft", "known_error": "On alloys and other crystals with few anions or none in our tests, it missed measured formation enthalpies by 0.05 eV per atom and volumes by 1.5% on average. Its competing phases and elements may have used any of our builds. Put on one zero, their energies agreed within 0.13 meV per atom in nine of ten, but about one magnetic run in fifty ended in another state."}, "notes": ["A learned potential took the relaxation's first steps, and DFT finished it. No distortion of lower symmetry was looked for, except any that an order of spins or orbitals brings, so the crystal may be unstable against one.", "The hull is built from a list of measured and predicted phases of these elements, in the same method. Most of those were relaxed by a learned potential and then loosely by DFT, which in a few left the potential's cell as it was.", "In our tests the cohesive energies of 22 transition metals missed by 0.4 eV per atom on average, and a compound carries its elements' errors in proportion.", "The states at the Fermi level are averaged over about 0.1 eV.", "A label such as Ca1 counts that element's sites, in the structure's order.", "The formation energy is relative to fcc Ca, fcc Ag and fcc Al."], "caution": "Some of these results are doubtful; see the notes after them.", "values": {"formation_energy_eV_per_atom": -0.287, "energy_above_hull_meV_per_atom": 1, "cohesive_energy_eV_per_atom": 3.33, "band_gap_eV": 0.0, "states_at_fermi_level_per_eV_per_atom": 0.33, "unenhanced_sommerfeld_coefficient_mJ_per_K2_per_mol_of_atoms": 0.78, "density_g_per_cm3": 5.39, "volume_Å3_per_atom": 19.36, "magnetic_order": "none", "dimensions_of_bonding": 3, "is_polar": false, "nearest_neighbours_Å": {"Ag–Al": 2.68, "Ca–Ag": 3.08}, "neighbours": {"Ca1": "6 Ag (2 at 3.08 and 4 at 3.16 Å) and 12 Al (4 at 3.51 and 8 at 3.57 Å)", "Ca2": "10 Ag (2 at 3.22, 4 at 3.23 and 4 at 3.51 Å) and 8 Al at 3.52 Å", "Ag1": "4 Al at 2.75 Å, 4 Ag at 2.81 Å and 4 Ca at 3.51 Å [distorted icosahedron]", "Ag2": "4 Al at 2.68 Å, 4 Ag (2 at 2.81 and 2 at 3.10 Å) and 3 Ca (1 at 3.08 and 2 at 3.23 Å)", "Ag3": "6 Al (4 at 2.72 and 2 at 2.73 Å), 3 Ag (2 at 3.10 and 1 at 3.20 Å) and 3 Ca (2 at 3.16 and 1 at 3.22 Å)", "Al1": "4 Ag at 2.73 Å, 4 Al at 2.79 Å and 4 Ca at 3.51 Å [distorted icosahedron]", "Al2": "5 Ag (2 at 2.68, 2 at 2.72 and 1 at 2.75 Å), 3 Al (1 at 2.70, 1 at 2.75 and 1 at 2.79 Å) and 4 Ca (2 at 3.52 and 2 at 3.57 Å) [distorted icosahedron]"}, "lowest_mixture_of_other_formulas": [{"formula": "CaAg2Al3", "space_group": "P6/mmm", "share_of_atoms": 0.5, "formation_energy_eV_per_atom": -0.302, "structure_is_from": "Alexandria"}, {"formula": "CaAg3Al2", "space_group": "Cmmm", "share_of_atoms": 0.5, "formation_energy_eV_per_atom": -0.275, "structure_is_by_analogy": true}], "energy_above_that_mixture_meV_per_atom": 1}, "structure": {"cell": {"a": 4.427, "b": 5.445, "c": 9.637}, "sites": [["Ca", "1a", 0, 0, 0], ["Ca", "1g", 0, 0.5, 0.5], ["Ag", "1d", 0.5, 0, 0.5], ["Ag", "2q", 0, 0, 0.3196], ["Ag", "2r", 0, 0.5, 0.166], ["Al", "1f", 0.5, 0.5, 0], ["Al", "4v", 0.5, 0.252, 0.253]], "relaxed_in": "r²SCAN", "before_relaxation": {"source": "a calculated one from the Open Quantum Materials Database", "space_group": "Pmmm", "cell": {"a": 4.456, "b": 5.468, "c": 9.659}, "sites": [["Ca", "1a", 0, 0, 0], ["Ca", "1g", 0, 0.5, 0.5], ["Ag", "1d", 0.5, 0, 0.5], ["Ag", "2q", 0, 0, 0.3191], ["Ag", "2r", 0, 0.5, 0.166], ["Al", "1f", 0.5, 0.5, 0], ["Al", "4v", 0.5, 0.2517, 0.2526]]}}, "notes_on_the_results": {"notes": ["Learned potentials relaxed some other structures of this formula and put them higher, and DFT didn't calculate them, so one may still be lower. The nearest is in space group Amm2, and is estimated to lie about 30 meV per atom higher.", "The relaxed crystal is itself among the listed phases, one built by analogy with a form of Sr₂Ag₅Al₅.", "No lower state came from starting with parallel spins."]}, "run_times": {"relaxation_and_ground_state": ["The learned potential PET-MAD, first guess at the structure, which DFT may not use (12 atoms): 9 s on 4 vCPUs (Intel Xeon).", "r²SCAN single point, 4 runs (12 atoms): from 10 s (144 k-points, light settings) to 19 s (144 k-points, spin-polarised, light settings) on 4 vCPUs (AMD EPYC), summing to 62 s.", "r²SCAN single point (12 atoms, 392 k-points): 8 s on 16 vCPUs (AMD EPYC).", "r²SCAN relaxation, 2 runs (12 atoms, 4 steps): 10 s (168 k-points) and 13 s (392 k-points) on 16 vCPUs (AMD EPYC).", "r²SCAN single point with band energies (12 atoms, 180 k-points, bands at 192 k-points): 11 s on 16 vCPUs (AMD EPYC).", "Together these used 16 vCPU-minutes."]}}